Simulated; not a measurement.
{"formula": "Li4P2S6", "space_group": "P-3m1", "property": "infrared spectrum", "method": {"name": "r²SCAN, from the harmonic vibrations at Γ and the Born charges", "program": "dft", "known_error": "In our tests of r²SCAN on 200 measured infrared and Raman lines of 41 crystals, half of the frequencies were within 1.6% and nine in ten within 7%, soft ones worst, but no intensity was compared with a measurement."}, "notes": ["By symmetry, the optical modes are 11A1g + 18Eg, seen in Raman spectra alone; 12A2u + 17Eu, seen in infrared spectra alone; and 5A1u + 7A2g, seen in neither.", "Only a few kinds of bond are examined in naming a mode's motion, so it may also stretch others.", "The lines are at their harmonic, transverse frequencies. Stability away from Γ wasn't calculated. Intensities are areas, averaged over directions and for a mole of the formula as it's written. A relative one has the largest as 100, and is null where symmetry forbids the line. Brackets give the direction of the field that is absorbed. Only the main shares of the kinetic energy are given.", "The remaining notes are on the crystal's structure and ground state.", "The gap in r²SCAN is typically 20 to 30% too narrow, by our tests."], "caution": "Some of these results are doubtful; see the notes after them.", "values": {"infrared_active_lines": 29, "strongest_line_cm-1": 566, "its_intensity_km_per_mol": 1614, "total_intensity_km_per_mol": 5594, "highest_polar_longitudinal_frequency_cm-1": 609, "lines": [{"frequency_cm-1": 81, "symmetry": "A2u (∥ c)", "relative_intensity": 0, "raman_active": false, "kinetic_energy": "S 70%, P 28%", "motion": "shifts P₂S₆ groups"}, {"frequency_cm-1": 81, "symmetry": "A1g", "relative_intensity": null, "raman_active": true, "kinetic_energy": "S 70%, P 29%", "motion": "shifts P₂S₆ groups"}, {"frequency_cm-1": 97, "symmetry": "A2g", "relative_intensity": null, "raman_active": false, "kinetic_energy": "S 64%, Li 36%"}, {"frequency_cm-1": 101, "symmetry": "Eg", "relative_intensity": null, "raman_active": true, "kinetic_energy": "S 83%", "motion": "turns P₂S₆ groups"}, {"frequency_cm-1": 103, "symmetry": "A1u", "relative_intensity": null, "raman_active": false, "kinetic_energy": "S 72%, Li 28%", "motion": "turns P₂S₆ groups"}, {"frequency_cm-1": 113, "symmetry": "Eu (⊥ c)", "relative_intensity": 0, "raman_active": false, "kinetic_energy": "S 83%", "motion": "turns P₂S₆ groups"}, {"frequency_cm-1": 119, "symmetry": "Eg", "relative_intensity": null, "raman_active": true, "kinetic_energy": "S 82%", "motion": "turns P₂S₆ groups"}, {"frequency_cm-1": 121, "symmetry": "Eu (⊥ c)", "relative_intensity": 0, "raman_active": false, "kinetic_energy": "S 68%, P 28%", "motion": "shifts P₂S₆ groups"}, {"frequency_cm-1": 122, "symmetry": "Eg", "relative_intensity": null, "raman_active": true, "kinetic_energy": "S 71%, P 27%", "motion": "shifts P₂S₆ groups"}, {"frequency_cm-1": 122, "symmetry": "A2g", "relative_intensity": null, "raman_active": false, "kinetic_energy": "S 88%", "motion": "turns P₂S₆ groups"}, {"frequency_cm-1": 155, "symmetry": "Eg", "relative_intensity": null, "raman_active": true, "kinetic_energy": "S 60%, Li 35%", "motion": "bends P₂S₆ groups"}, {"frequency_cm-1": 160, "symmetry": "A2g", "relative_intensity": null, "raman_active": false, "kinetic_energy": "S 98%", "motion": "bends P₂S₆ groups"}, {"frequency_cm-1": 160, "symmetry": "Eu (⊥ c)", "relative_intensity": 7, "raman_active": false, "kinetic_energy": "S 73%, Li 26%", "motion": "bends P₂S₆ groups"}, {"frequency_cm-1": 161, "symmetry": "A1u", "relative_intensity": null, "raman_active": false, "kinetic_energy": "S 99%", "motion": "bends P₂S₆ groups"}, {"frequency_cm-1": 168, "symmetry": "Eu (⊥ c)", "relative_intensity": 6, "raman_active": false, "kinetic_energy": "Li 60%, S 38%"}, {"frequency_cm-1": 174, "symmetry": "A1u", "relative_intensity": null, "raman_active": false, "kinetic_energy": "S 100%", "motion": "bends P₂S₆ groups"}, {"frequency_cm-1": 180, "symmetry": "Eu (⊥ c)", "relative_intensity": 0, "raman_active": false, "kinetic_energy": "S 97%", "motion": "bends P₂S₆ groups"}, {"frequency_cm-1": 183, "symmetry": "Eg", "relative_intensity": null, "raman_active": true, "kinetic_energy": "S 75%, Li 19%", "motion": "bends P₂S₆ groups"}, {"frequency_cm-1": 186, "symmetry": "Eg", "relative_intensity": null, "raman_active": true, "kinetic_energy": "S 74%, Li 26%", "motion": "bends P₂S₆ groups"}, {"frequency_cm-1": 187, "symmetry": "A2g", "relative_intensity": null, "raman_active": false, "kinetic_energy": "Li 75%, S 25%"}, {"frequency_cm-1": 188, "symmetry": "A2u (∥ c)", "relative_intensity": 0, "raman_active": false, "kinetic_energy": "S 54%, Li 37%", "motion": "bends P₂S₆ groups"}, {"frequency_cm-1": 191, "symmetry": "A1g", "relative_intensity": null, "raman_active": true, "kinetic_energy": "S 54%, Li 37%", "motion": "bends P₂S₆ groups"}, {"frequency_cm-1": 197, "symmetry": "Eg", "relative_intensity": null, "raman_active": true, "kinetic_energy": "S 48%, Li 41%"}, {"frequency_cm-1": 200, "symmetry": "Eu (⊥ c)", "relative_intensity": 8, "raman_active": false, "kinetic_energy": "Li 54%, S 35%"}, {"frequency_cm-1": 201, "symmetry": "Eu (⊥ c)", "relative_intensity": 6, "raman_active": false, "kinetic_energy": "Li 58%, S 40%"}, {"frequency_cm-1": 201, "symmetry": "A1u", "relative_intensity": null, "raman_active": false, "kinetic_energy": "Li 90%"}, {"frequency_cm-1": 204, "symmetry": "A2u (∥ c)", "relative_intensity": 25, "raman_active": false, "kinetic_energy": "Li 64%, P 29%"}, {"frequency_cm-1": 215, "symmetry": "Eg", "relative_intensity": null, "raman_active": true, "kinetic_energy": "Li 71%, S 27%"}, {"frequency_cm-1": 215, "symmetry": "Eu (⊥ c)", "relative_intensity": 27, "raman_active": false, "kinetic_energy": "Li 49%, S 44%"}, {"frequency_cm-1": 215, "symmetry": "A1g", "relative_intensity": null, "raman_active": true, "kinetic_energy": "S 96%", "motion": "bends P₂S₆ groups"}, {"frequency_cm-1": 216, "symmetry": "A2g", "relative_intensity": null, "raman_active": false, "kinetic_energy": "Li 100%"}, {"frequency_cm-1": 228, "symmetry": "A2u (∥ c)", "relative_intensity": 0, "raman_active": false, "kinetic_energy": "S 50%, Li 30%, P 19%", "motion": "bends P₂S₆ groups"}, {"frequency_cm-1": 232, "symmetry": "A1g", "relative_intensity": null, "raman_active": true, "kinetic_energy": "S 50%, Li 33%, P 17%", "motion": "bends P₂S₆ groups"}, {"frequency_cm-1": 232, "symmetry": "Eg", "relative_intensity": null, "raman_active": true, "kinetic_energy": "Li 56%, S 38%"}, {"frequency_cm-1": 238, "symmetry": "Eu (⊥ c)", "relative_intensity": 2, "raman_active": false, "kinetic_energy": "Li 66%, S 33%"}, {"frequency_cm-1": 242, "symmetry": "Eg", "relative_intensity": null, "raman_active": true, "kinetic_energy": "Li 64%, S 35%"}, {"frequency_cm-1": 243, "symmetry": "A1u", "relative_intensity": null, "raman_active": false, "kinetic_energy": "Li 81%, S 19%"}, {"frequency_cm-1": 246, "symmetry": "Eu (⊥ c)", "relative_intensity": 5, "raman_active": false, "kinetic_energy": "S 47%, Li 47%"}, {"frequency_cm-1": 253, "symmetry": "Eu (⊥ c)", "relative_intensity": 0, "raman_active": false, "kinetic_energy": "S 45%, Li 43%"}, {"frequency_cm-1": 256, "symmetry": "Eg", "relative_intensity": null, "raman_active": true, "kinetic_energy": "Li 57%, S 34%"}, {"frequency_cm-1": 257, "symmetry": "A2g", "relative_intensity": null, "raman_active": false, "kinetic_energy": "Li 86%"}, {"frequency_cm-1": 263, "symmetry": "A2u (∥ c)", "relative_intensity": 10, "raman_active": false, "kinetic_energy": "Li 53%, S 25%, P 22%"}, {"frequency_cm-1": 273, "symmetry": "Eu (⊥ c)", "relative_intensity": 82, "raman_active": false, "kinetic_energy": "S 51%, Li 44%"}, {"frequency_cm-1": 275, "symmetry": "Eg", "relative_intensity": null, "raman_active": true, "kinetic_energy": "Li 49%, S 41%"}, {"frequency_cm-1": 280, "symmetry": "Eg", "relative_intensity": null, "raman_active": true, "kinetic_energy": "Li 49%, S 45%"}, {"frequency_cm-1": 287, "symmetry": "A2g", "relative_intensity": null, "raman_active": false, "kinetic_energy": "Li 89%"}, {"frequency_cm-1": 289, "symmetry": "Eu (⊥ c)", "relative_intensity": 17, "raman_active": false, "kinetic_energy": "Li 57%, S 37%"}, {"frequency_cm-1": 290, "symmetry": "A2u (∥ c)", "relative_intensity": 35, "raman_active": false, "kinetic_energy": "S 42%, Li 30%, P 28%", "motion": "bends P₂S₆ groups"}, {"frequency_cm-1": 291, "symmetry": "A1g", "relative_intensity": null, "raman_active": true, "kinetic_energy": "S 42%, P 29%, Li 29%", "motion": "bends P₂S₆ groups"}, {"frequency_cm-1": 293, "symmetry": "Eg", "relative_intensity": null, "raman_active": true, "kinetic_energy": "S 52%, Li 39%", "motion": "bends P₂S₆ groups"}, {"frequency_cm-1": 317, "symmetry": "Eu (⊥ c)", "relative_intensity": 0, "raman_active": false, "kinetic_energy": "Li 62%, S 38%"}, {"frequency_cm-1": 321, "symmetry": "Eg", "relative_intensity": null, "raman_active": true, "kinetic_energy": "Li 67%, S 33%"}, {"frequency_cm-1": 340, "symmetry": "A1g", "relative_intensity": null, "raman_active": true, "kinetic_energy": "Li 80%, S 18%"}, {"frequency_cm-1": 343, "symmetry": "A2u (∥ c)", "relative_intensity": 0, "raman_active": false, "kinetic_energy": "Li 71%, S 25%"}, {"frequency_cm-1": 370, "symmetry": "A2u (∥ c)", "relative_intensity": 0, "raman_active": false, "kinetic_energy": "Li 58%, S 39%"}, {"frequency_cm-1": 381, "symmetry": "A1g", "relative_intensity": null, "raman_active": true, "kinetic_energy": "S 74%, P 21%", "motion": "stretches P–P"}, {"frequency_cm-1": 383, "symmetry": "A2u (∥ c)", "relative_intensity": 0, "raman_active": false, "kinetic_energy": "S 59%, Li 25%, P 16%"}, {"frequency_cm-1": 384, "symmetry": "A1g", "relative_intensity": null, "raman_active": true, "kinetic_energy": "S 70%, P 18%"}, {"frequency_cm-1": 434, "symmetry": "A1g", "relative_intensity": null, "raman_active": true, "kinetic_energy": "S 75%, P 21%", "motion": "stretches P–S symmetrically"}, {"frequency_cm-1": 434, "symmetry": "A2u (∥ c)", "relative_intensity": 14, "raman_active": false, "kinetic_energy": "S 75%, P 20%", "motion": "stretches P–S symmetrically"}, {"frequency_cm-1": 446, "symmetry": "A2u (∥ c)", "relative_intensity": 1, "raman_active": false, "kinetic_energy": "S 59%, P 26%", "motion": "stretches P–S symmetrically"}, {"frequency_cm-1": 537, "symmetry": "A2u (∥ c)", "relative_intensity": 0, "raman_active": false, "kinetic_energy": "P 73%, S 27%", "motion": "stretches P–S symmetrically"}, {"frequency_cm-1": 537, "symmetry": "A1g", "relative_intensity": null, "raman_active": true, "kinetic_energy": "P 74%, S 26%", "motion": "stretches P–S symmetrically"}, {"frequency_cm-1": 543, "symmetry": "A1g", "relative_intensity": null, "raman_active": true, "kinetic_energy": "P 75%, S 24%", "motion": "stretches P–S symmetrically"}, {"frequency_cm-1": 566, "symmetry": "Eu (⊥ c)", "relative_intensity": 100, "raman_active": false, "kinetic_energy": "P 63%, S 37%", "motion": "stretches P–S antisymmetrically"}, {"frequency_cm-1": 568, "symmetry": "Eg", "relative_intensity": null, "raman_active": true, "kinetic_energy": "P 64%, S 34%", "motion": "stretches P–S antisymmetrically"}, {"frequency_cm-1": 574, "symmetry": "Eg", "relative_intensity": null, "raman_active": true, "kinetic_energy": "P 65%, S 32%", "motion": "stretches P–S antisymmetrically"}, {"frequency_cm-1": 575, "symmetry": "Eu (⊥ c)", "relative_intensity": 0, "raman_active": false, "kinetic_energy": "P 66%, S 32%", "motion": "stretches P–S antisymmetrically"}, {"frequency_cm-1": 609, "symmetry": "Eg", "relative_intensity": null, "raman_active": true, "kinetic_energy": "P 62%, S 35%", "motion": "stretches P–S antisymmetrically"}, {"frequency_cm-1": 609, "symmetry": "Eu (⊥ c)", "relative_intensity": 0, "raman_active": false, "kinetic_energy": "P 62%, S 35%", "motion": "stretches P–S antisymmetrically"}]}, "structure": {"cell": {"a": 10.541, "c": 6.608}, "sites": [["Li", "6g", 0.3331, 0, 0], ["Li", "6h", 0.3335, 0, 0.5], ["P", "2c", 0, 0, 0.3302], ["P", "2d", "1/3", "2/3", 0.1654], ["P", "2d", "1/3", "2/3", 0.8239], ["S", "6i", 0.1082, 0.8918, 0.7412], ["S", "6i", 0.2253, 0.7747, 0.2392], ["S", "6i", 0.4416, 0.5584, 0.7534]], "relaxed_in": "r²SCAN", "starting_structure": "a calculated one from the Materials Cloud three-dimensional crystals database, as copied in the data set Massive Atomic Diversity"}, "ground_state": {"method": "r²SCAN", "program": "dft", "energy_above_hull_meV_per_atom": 0, "magnetic_order": "none"}, "notes_on_the_results": {"notes": ["The second strongest line, at 273 cm⁻¹, is 82% as strong as the strongest, so a small error could make them change places.", "The Born charges, as means over directions and each element's atoms, are 1.30 for Li, 2.30 for P and −1.63 for S. A line's dipole needn't follow from the mean Born charges, since their principal values run from 1.27 to 2.78 for P and from −2.51 to −1.07 for S.", "The remaining notes are on the crystal's structure and ground state.", "Learned potentials relaxed some other structures of this formula and put them higher, and DFT didn't calculate them, so one may still be lower."]}, "run_times": {"this_property": ["r²SCAN DFPT Γ-point phonons, permittivity and Born charges with their ground state (36 atoms, 18 k-points, further k-points of its own for the field's response): 63 s on 16 vCPUs (Intel Xeon)."]}}